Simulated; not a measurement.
{"fragment": "AlI3", "formula": "AlI3", "covered_by": "I*, 5 in the cell, or 4.9 a nm²", "face": "RhAl(110)", "about": "Part of a network of reactions for the thermal atomic layer deposition of RhAl on itself. The slab was cut from the crystal at rev-vdW-DF2's lattice (a = 2.990 Å), and is 6.4 Å thick, with its lowest 50% of atoms held and Al and Rh outermost. In rev-vdW-DF2 it had the lowest surface energy of 8 endings of 5 low-index faces that aren't polar, each in its smallest cell, at chemical potentials midway between those of the film's equilibria with its two neighbouring solids. In rev-vdW-DF2's tests of this slab with Cl, CO and an adatom, a finer k-mesh than the energies' moved an energy of adsorption by up to 0.04 eV (2.3%), a wider cell (where the site was the same) by 0.009 eV (0.5%), and more held layers by 0.06 eV (3.7%), where the percentages are of those energies' mean size.", "method": "Plane-wave PAW DFT in our DFT code. rev-vdW-DF2 made the structures and vibrations, from starts that learned potentials proposed, and r²SCAN+rVV10, optB88-vdW and RPBE are single points on those structures. optB88-vdW is close kin to rev-vdW-DF2, so their agreement shows little. RPBE has no dispersion, so it binds large fragments too weakly, to the slab and to each other. A star marks what is adsorbed. Energies are electronic, with no zero-point energy unless they say so. PET-MAD ran with D3 dispersion. The slab is Al32Rh32, with its lowest 32 atoms held, in a cell of 1.01 nm² by 27.5 Å, with a dipole correction. Its k-mesh is 2×2 shifted for structures and 3×3 for energies, which are extrapolated from a Gaussian smearing of 0.2 eV. Each energy had a search for lower electronic states. rev-vdW-DF2's also tested for a magnet, and the other methods have spin only where it found one. In a bond or a structure the slab's atoms are marked (s) and the layer's (l), and z is from the slab's highest atom under the layer alone. Atoms count as bonded within 1.22 times the sum of their covalent radii plus 0.1 Å, and hollows of different stacking aren't told apart. Wavenumbers are with the slab held still, so by the reduced mass the stretch of a bond to one of its atoms is too low, by up to about half where that atom is much the lighter. The layer is held still too, so the stretch of a heavy atom's bond to one of its light atoms can be several times too low. The layer's copies are spectators, and whatever the equation names is added to them. Every structure has that same count, which stay whole on the slab but are arranged anew, and its energy is taken against the layer alone, as its own search arranged it, which needn't be the lowest way. What is added can squeeze the spectators into the rest of a small cell, which can cost more than on a wide face at this coverage. Only a metal atom that is added, bare or in a complex, may bond to spectators, and not if one of its ligands is their like. Any other bond to one counts as another species, and so as another step. Whether such a layer would form, or last at a process's temperature, isn't tested here.", "the_layer_alone_in_rev-vdW-DF2": {"copies_by_their_bonds": {"I to 1 Al and 2 Rh": 3, "I to 1 Al and 1 Rh": 2}}, "known_errors": ["Against 9 binding energies of H, O and small molecules on Ru, Rh and Ir, derived from measurements, the mean absolute error was 0.33 eV (29% of the mean size) in rev-vdW-DF2, 0.49 (43%) in r²SCAN+rVV10, 0.33 (29%) in optB88-vdW and 0.29 (25%) in RPBE. In rev-vdW-DF2, all of them were too strong. RPBE's error is mostly that of NH₃ and two alkanes, which it binds too weakly or not at all. In rev-vdW-DF2, 7 differences between them of over 0.2 eV (0.61 on average) were 25% off, and 100% had the right sign. So rev-vdW-DF2 missed our pass mark (0.2 eV and 25%, with differences under 50% off and 85% right in sign). Trends between faces are barely tested. No measured case had a halogen, a precursor or a large ligand, or was on Mo or a compound.", "In all 26 whole reactions that were checked against tabulated enthalpies (of metal halides, carbonyls and RuO₄), all four methods put the way from the gaseous precursor to the film too far uphill, by a mean 1.6 to 1.9 eV a molecule (47% to 57% of the mean size). Their spread doesn't show this error, and how it's shared among the steps is unknown.", "That check is of clean faces. Among spectators only two values were checked, water's binding among O on Ru and CO's barrier to burning among O on Rh (with 0.44 of a layer, against the measured 0.5), and the mean absolute error was 0.18 eV (20% of the mean size) in rev-vdW-DF2, 0.33 (37%) in r²SCAN+rVV10, 0.18 (21%) in optB88-vdW and 0.27 (30%) in RPBE. These are too few for a pass.", "A lower arrangement may exist. A fragment that is no step's reactant has seldom had such a start.", "Of 161 random states and tops on covered faces, a search twice as long from another seed found one lower by over 0.1 eV for 29 (18%), by 1.12 eV at most, and only a higher one for 25. It found one for 1 of the 2 that had none.", "In 14 random cases with no spin in the narrower cells, VASP's r²SCAN+rVV10 gave the saddles' heights over their two ends within 0.008 eV of this program's on average (1.0% of their mean size), and 0.04 eV at worst."], "search": "The learned potential PET-MAD relaxed 56 starts, and then 32 changes to the lowest. The starts brought the free molecule down onto the layer or into a hole in it, or took its poses from the clean face, so a lower form may lie behind a barrier. Some were set aside, as it bonded to a spectator (46 starts); two spectators came within bonding distance (2 starts); a spectator rose out of contact with the slab (2 starts). Another learned potential relaxed the lowest again. DFT relaxed 4 of the proposed structures.", "reaction": "AlI3(g) → AlI3*", "its_energy_eV": {"covered": {"rev-vdW-DF2": -0.64, "r²SCAN+rVV10": -0.62, "optB88-vdW": -0.65, "RPBE": 1.4, "range": "2.05 eV, 248% of their mean size (0.03 eV without RPBE)", "signs": "differ, but only by RPBE's"}, "clean": {"rev-vdW-DF2": -3.07, "r²SCAN+rVV10": -3.33, "optB88-vdW": -2.98, "RPBE": -1.58}}, "rise_from_the_clean_face_eV": {"rev-vdW-DF2": 2.43, "r²SCAN+rVV10": 2.71, "optB88-vdW": 2.33, "RPBE": 2.98, "range": "0.65 eV, 25% of their mean size (0.38 eV without RPBE)", "signs": "agree"}, "in_rev-vdW-DF2": {"bonded": "Al to 1 Rh; I to 1 Al (×2)", "bonded_on_the_clean_face": "Al to 2 Al and 1 Rh; I to 1 Rh (×3)", "bonds_to_the_slab_Å": {"Al1–Rh(s)": [2.47], "I2–Al(s)": [2.95], "I3–Al(s)": [2.96]}, "own_bonds_Å": {"Al1–I2": 2.65, "Al1–I3": 2.68, "Al1–I4": 2.6}, "bader_charge_e": -0.11, "bader_charges_e": {"Al1": 1.86, "I2": -0.68, "I3": -0.66, "I4": -0.64}, "work_function_eV": {"the_layer_alone": 4.95, "with_it": 5.3}, "wavenumbers_cm-1": "29 50 55 58 66 71 78 85 109 239 259 321", "to_the_nearest_spectators_Å": ["I4–I(l) 3.49", "I3–I(l) 3.58", "I2–I(l) 3.68"], "structure_Å": "Al1 0.00 0.00 2.34; I2 2.51 0.14 3.16; I3 -0.95 2.36 3.15; I4 -0.98 -1.33 4.34; Rh(s) 0.04 -0.10 -0.13; Al(s) 2.61 -0.10 0.22; Al(s) -0.81 2.32 0.20; I(l) -1.68 -3.91 2.09; I(l) 2.12 3.89 2.12; I(l) 5.68 -1.52 2.30"}, "doubts": ["Some of these results are doubtful; see the notes after them."], "notes_on_the_results": {"doubts": ["In rev-vdW-DF2 2 of 4 starts of AlI3* didn't stay as they were. The lowest of those bonded to a spectator, or changed or pushed off one, 0.10 eV above the given state.", "In rev-vdW-DF2 3 of 4 starts of AlI3* on the clean face didn't stay as they were. The lowest of those became AlI2* + I*, 0.26 eV below the given state, which may be short-lived.", "On PET-MAD 93 of 112 starts of AlI3* on the clean face broke up, so it may split as it lands. Its state is only the lowest that stayed whole."]}, "run_times": ["a search for a fragment's layers with the learned potential PET-MAD (74 atoms): 1,069 s on 16 vCPUs (AMD EPYC).", "anneals by molecular dynamics, and relaxations with a learned potential, and not DFT (69 atoms): 113 s on one shared H100.", "relaxations with a learned potential, and not DFT, 2 runs (69 to 73 atoms): 1 to 3 s each on one shared H100.", "rev-vdW-DF2 relaxation of a slab in our DFT code, 9 runs (69 to 73 atoms): 44 to 158 s each on 16 vCPUs (AMD EPYC, Intel Xeon).", "rev-vdW-DF2 single point on a slab in our DFT code, with a search for lower electronic states, 4 runs (69 to 73 atoms): 67 to 260 s each on 16 vCPUs (AMD EPYC, Intel Xeon).", "a search for a fragment's poses with the learned potential PET-MAD (68 atoms): 393 s on 16 vCPUs (AMD EPYC).", "a search for a fragment's poses among spectators with the learned potential PET-MAD (73 atoms): 263 s on 16 vCPUs (AMD EPYC).", "a search for spectators' places around a held fragment with the learned potential PET-MAD (73 atoms): 53 s on 16 vCPUs (AMD EPYC).", "r²SCAN+rVV10 single point on a slab in our DFT code, with a search for lower electronic states, 2 runs (69 to 73 atoms): 94 to 203 s each on 16 vCPUs (AMD EPYC, Intel Xeon).", "optB88-vdW single point on a slab in our DFT code, with a search for lower electronic states, 2 runs (69 to 73 atoms): 39 to 56 s each on 16 vCPUs (AMD EPYC, Intel Xeon).", "RPBE single point on a slab in our DFT code, with a search for lower electronic states, 2 runs (69 to 73 atoms): 24 to 116 s each on 16 vCPUs (AMD EPYC, Intel Xeon).", "rev-vdW-DF2 force constants of an adsorbate by finite differences in our DFT code (73 atoms): 528 s on 16 vCPUs (Intel Xeon)."]}